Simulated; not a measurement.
{"formula": "SrCaOTe", "space_group": "P4/nmm", "property": "orbital make-up of the electronic states", "method": {"name": "r²SCAN, with Löwdin's projections of the states", "program": "our DFT code", "known_error": "In our tests on 61 crystals, our DFT code and VASP agreed within 0.05 eV on a centre and 1 point on a share nine times in ten, but another choice of orbitals often changes a share by 10 to 60% of itself, and typically moves a centre by 0.1 eV, or by 0.3 for an early metal's d and 0.7 for a metal's p."}, "notes": ["Our DFT code projects the states on free atoms' orbitals, made orthogonal by Löwdin's method, and our own script averages over energy, so counts and shares are approximate.", "A shell's centre is the mean energy of the middle 80% of its filled states, over all its element's atoms, and its marks are the means around their 10% and 90% points. Its count includes its share of the bonds, so a formally empty shell has one too.", "What a shell has below the lowest energy that is counted, as in the 2s bands of N, O and F, is left out, so its count can be short.", "Energies are from the valence-band top, and states are counted down to −12 eV, or −17 for Te 5s. A shell may have gaps between its marks, so its centre is a mean and needn't be a level. Weight in a distant band can pull a mark far out, and the centre too.", "The shares of the highest filled and the lowest empty state are means over any states that are degenerate with them. Those within 0.3 eV can differ, since a flatter band nearby can outweigh that state.", "The rest of the states lies in shells that aren't named, such as most elements' outer s, or in no orbital, as between the atoms. Most metals' empty p shells aren't projected on, so their neighbours' counts and shares take in part of that weight.", "The empty d shells of Sr and Ca are projected on for the shares, and not for the counts.", "The d shells of Sr and Ca are wide enough to take in part of the neighbours' states, so their weight in the filled states can be too high.", "These states are calculated without spin–orbit coupling, which would split Te 5p.", "The remaining notes are on the crystal's structure and ground state.", "The gap in r²SCAN is typically 20 to 30% too narrow, by our tests.", "With spin–orbit coupling a gap in r²SCAN is usually too narrow, so it needn't be nearer the real one than the gap without."], "values": {"filled_shells": {"O 2p": {"electrons_per_atom": 5.4, "centre_eV": -1.98, "lower_mark_eV": -2.7, "upper_mark_eV": -1.0}, "Te 5s": {"electrons_per_atom": 1.8, "centre_eV": -9.68, "lower_mark_eV": -9.9, "upper_mark_eV": -9.6}, "Te 5p": {"electrons_per_atom": 5.4, "centre_eV": -1.23, "lower_mark_eV": -2.4, "upper_mark_eV": -0.5}}, "shares_within_0.3_eV_of_the_valence_band_top_percent": {"Te 5p": 68, "O 2p": 24, "Sr 4d": 5, "Ca 3d": 1, "the rest": 2}, "shares_within_0.3_eV_of_the_conduction_band_bottom_percent": {"Sr 4d": 85, "Ca 3d": 7, "Te 5p": 3, "the rest": 5}, "shares_of_the_highest_filled_state_percent": {"Te 5p": 69, "O 2p": 29, "the rest": 2}, "shares_of_the_lowest_empty_state_percent": {"Sr 4d": 86, "Ca 3d": 9, "the rest": 5}}, "structure": {"origin_choice": 2, "cell": {"a": 4.604, "c": 9.447}, "sites": [["Sr", "2c", 0.25, 0.25, 0.3251], ["Ca", "2a", 0.75, 0.25, 0], ["O", "2c", 0.25, 0.25, 0.0693], ["Te", "2c", 0.25, 0.25, 0.693]], "relaxed_in": "r²SCAN", "starting_structure": "a calculated one from the Open Quantum Materials Database"}, "ground_state": {"method": "r²SCAN", "program": "our DFT code", "energy_above_hull_meV_per_atom": 97, "magnetic_order": "none"}, "notes_on_the_results": {"notes": ["The remaining notes are on the crystal's structure and ground state.", "The crystal's relaxation began in space group Pbcm with 16 atoms in the primitive cell, and ended within 0.03 Å of the higher symmetry of space group P4/nmm."]}, "run_times": {"this_property": ["Our DFT code, r²SCAN single point with density of states, 2 runs (8 atoms, 108 k-points, 864-point k-mesh for the density of states): 10 to 11 s each on 16 vCPUs (AMD EPYC).", "Of these, the runs added for the analysis of the shells (methods run: r²SCAN) used 2.9 vCPU-minutes.", "Of these, the runs added for the analysis of the band edges (methods run: r²SCAN) used 2.7 vCPU-minutes.", "A calculation may also rest on runs that weren't added for it."]}}